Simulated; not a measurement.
{"formula": "Fe3At8", "space_group": "C2/m", "property": "electric field gradients and quadrupole couplings", "method": {"name": "r²SCAN+rVV10", "program": "dft", "known_error": "In our tests on 74 crystals, none a known magnet or with a U, 83 quadrupole couplings lay typically 10% from the measured ones, but small ones can be far off, and in four salts with nearly degenerate d orbitals Fe's Mössbauer splittings were mostly 1.6 to 3 times too large."}, "notes": ["The gradients are for atoms at rest. Vzz is the tensor's principal value of largest size. A site's number counts its element's sites in the structure's order.", "Spin–orbit coupling is left out, which can move the gradients at and beside At. In our tests it moved some heavy elements' by next to nothing, and Bi's in Bi₂Se₃ by over half.", "We haven't compared a gradient at At1, At2 and At3 with measurement, so the known error doesn't cover it.", "The gradients are those of the magnetic state, whose order, uneven filling of the orbitals or slight distortion can give a site a gradient or an asymmetry that the structure's symmetry forbids. Where it makes a site's atoms differ, the largest is given.", "The remaining notes are on the crystal's structure and ground state.", "Nearly all the compounds of At from which the hull is built are copies of like elements' compounds, so a missing competing phase is likelier than usual.", "The ground state's band edges weren't searched for again with spin–orbit coupling, so its gap with that may be too wide. The ground state's two gaps alone don't show whether spin–orbit coupling has inverted the bands.", "Without a U, the gap in r²SCAN+rVV10 of a compound with moments on an open d shell can be several times too narrow.", "With spin–orbit coupling a gap in r²SCAN+rVV10 is usually too narrow, unless the bands are inverted, so it needn't be nearer the real one than the gap without.", "r²SCAN+rVV10 can choose the wrong magnetic order, or give one to a crystal that really has none."], "structure": {"cell": {"a": 14.423, "b": 8.74, "c": 6.86, "beta": 90.92}, "sites": [["Fe", "2a", 0, 0, 0], ["Fe", "4i", 0.1679, 0, 0.6257], ["At", "4i", 0.1697, 0, 0.2389], ["At", "4i", 0.3408, 0, 0.7333], ["At", "8j", 0.0797, 0.2418, 0.7647]], "relaxed_in": "r²SCAN+rVV10", "starting_structure": "a guess, made by putting other elements into another crystal's structure, with its cell estimated from like compounds, by learned potentials and a fit to DFT's volumes"}, "values": {"sites": {"Fe1": {"Vzz_1e21_V_per_m2": 13.3, "asymmetry": 0.21}, "Fe2": {"Vzz_1e21_V_per_m2": 1.59, "asymmetry": 0.05}, "At1": {"Vzz_1e21_V_per_m2": 73.1, "asymmetry": 0.71, "Vzz_axis": "at 27° to its shortest bond (to Fe)"}, "At2": {"Vzz_1e21_V_per_m2": 63.6, "asymmetry": 0.07, "Vzz_axis": "towards a neighbouring Fe"}, "At3": {"Vzz_1e21_V_per_m2": -61.0, "asymmetry": 0.31, "Vzz_axis": "at 89° to its shortest bond (to Fe)"}}}, "ground_state": {"method": "r²SCAN+rVV10", "program": "dft", "energy_above_hull_meV_per_atom": 12, "magnetic_order": "antiferromagnetic"}, "notes_on_the_results": {"notes": ["By Löwdin's projections, At1's p orbital along the axis of Vzz holds 1.63 electrons, and the two across it 1.84 each on average; At2's p orbital along the axis of Vzz holds 1.64 electrons, and the two across it 1.85 each on average; At3's p orbital along the axis of Vzz holds 1.88 electrons, and the two across it 1.71 each on average. These counts move charge from anions to cations, so they compare only between sites with like neighbours, and to about 0.03 electron. In our tests such counts followed large changes of a gradient, but not always those of about 10%.", "The remaining notes are on the crystal's structure and ground state.", "r²SCAN puts the magnetic metals Cr, Fe and Co too low in energy beside many of their compounds, so one that has been made can seem unstable, most of all where that element is among its competing phases. Spin–orbit coupling, left out unless a result names it, is strong in At. In our r²SCAN tests it raised four astatides' formation energies by 0.2 eV per At atom, lowered KAtF₄'s by as much, and narrowed the astatides' gaps by up to 0.9 eV."]}, "run_times": {"this_property": ["r²SCAN+rVV10 single point with electric field gradients (22 atoms, 45 k-points, spin-polarised): 84 s on 16 vCPUs (Intel Xeon).", "r²SCAN+rVV10 single point (22 atoms, 45 k-points, spin-polarised): 2.4 min on 16 vCPUs (Intel Xeon).", "Together these used 61 vCPU-minutes."]}}